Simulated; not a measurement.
{"step": "CH2CC* + O* → CHCC* + OH*", "face": "Ru(0001)", "about": "Part of a network of reactions for the thermal atomic layer deposition of Ru on itself. The slab was cut from the crystal at rev-vdW-DF2's lattice (a = 2.711, c = 4.276 Å), and is 6.4 Å thick, with its lowest 50% of atoms held. In rev-vdW-DF2's tests of this slab with Cl, CO and an adatom, a finer k-mesh than the energies' moved an energy of adsorption by up to 0.01 eV (0.5%), a wider cell (where the site was the same) by 0.01 eV (0.6%), and more held layers by 0.07 eV (3.3%), where the percentages are of those energies' mean size.", "method": "Plane-wave PAW DFT in our DFT code. rev-vdW-DF2 made the structures and vibrations, from starts that learned potentials proposed, and r²SCAN+rVV10, optB88-vdW and RPBE are single points on those structures. optB88-vdW is close kin to rev-vdW-DF2, so their agreement shows little, and RPBE has no dispersion, so it binds large fragments too weakly. A star marks what is adsorbed. Each fragment is alone in its cell on a clean face, where a film that grows is crowded and rough. Energies are electronic, with no zero-point energy unless they say so. The slab is Ru64, with its lowest 32 atoms held, in a cell of 1.02 nm² by 22.5 Å, with a dipole correction. Its k-mesh is 2×2 shifted for structures and 3×3 shifted for energies, which are extrapolated from a Gaussian smearing of 0.2 eV. Each energy had a search for lower electronic states. rev-vdW-DF2's also tested for a magnet, and the other methods have spin only where it found one. Wavenumbers are with the slab held still, so by the reduced mass the stretch of a bond to one of its atoms is too low, by up to about half where that atom is much the lighter. Reactants and products are each at their lowest found, and apart, from runs that aren't among those timed here. Atoms count as bonded within 1.22 times the sum of their covalent radii plus 0.1 Å, and hollows of different stacking aren't told apart.", "search": "The learned potential PET-MAD began 18 scans and 40 guesses with the bonds half made, and refined the lowest, which it also tried at 24 other places. Another learned potential climbed from 32 copies of the lowest tops. DFT tried 3 of the lowest paths, and a lower one may exist. Moves between sites and conformers are taken to be faster than the step. One calculator jumped between all these structures, which is the likely cause of any warning on its trajectory's energy.", "known_errors": ["Against 15 barriers of small molecules on Ru, Rh, Ir and NiAl, derived from measurements (three are those of functionals that match molecular beams, one of them RPBE), the mean absolute error was 0.41 eV (46% of the mean size) in rev-vdW-DF2, 0.50 (55%) in r²SCAN+rVV10, 0.35 (39%) in optB88-vdW and 0.16 (18%) in RPBE. On average rev-vdW-DF2 put the 7 from the gas 0.56 eV (77%) too low, the 5 splittings on the surface 0.29 eV (31%) too low and the 3 recombinations 0.28 eV (22%) too high. In rev-vdW-DF2, 29 differences between them of over 0.2 eV (0.87 on average) were 58% off, and 86% had the right sign. So rev-vdW-DF2 missed our pass mark (0.2 eV and 25%, with differences under 50% off and 85% right in sign). RPBE met it. Trends between faces are barely tested. No measured case had a halogen, a precursor or a large ligand, or was on Mo or a silicide.", "A random 162 steps were searched again on PET-MAD alone, about three times as hard and from another seed. In rev-vdW-DF2 its top was over 0.1 eV lower (about 14% of a typical barrier) in 24, and that much higher in 11. Only 10 of the lower ones were converged saddles that lead to the products, and those were at most 0.5 eV lower.", "As a test of the program alone, VASP made r²SCAN+rVV10 single points on the same structures for 1099 steps of smaller fragments without spin. Its barriers differed from our DFT code's by a mean 0.004 eV (0.6% of their mean size), and by at most 0.03."], "outcome": "The top is a saddle that was converged on DFT's forces, with a negative curvature along its mode. DFT relaxations from its two sides gave the structures before and after it. Those could stop at 0.05 eV/Å, so either may be a shelf and no true minimum.", "top_above_the_reactants_eV": {"rev-vdW-DF2": 1.73, "r²SCAN+rVV10": 1.89, "optB88-vdW": 1.76, "RPBE": 1.74, "range": "0.16 eV, 9% of their mean size (0.16 eV without RPBE)"}, "reaction_energy_eV": {"rev-vdW-DF2": 0.72, "r²SCAN+rVV10": 0.72, "optB88-vdW": 0.76, "RPBE": 0.79, "range": "0.07 eV, 9% of their mean size (0.04 eV without RPBE)", "signs": "agree"}, "rates": {"about": "By transition-state theory, at kT/h over the highest in free energy of the top and the two sides, with no tunnelling, diffusion or count of equivalent paths. Where two fragments meet, a constant is per site, and is to be multiplied by both coverages. The adsorbate's atoms vibrate harmonically on a rigid slab, with imaginary modes and those under 50 cm⁻¹ raised to that, which understates the entropy of what is loosely bound.", "°C": [200, 300, 400], "forward": {"rev-vdW-DF2_zero_point_change_to_the_top_eV": -0.17, "rev-vdW-DF2_prefactor_over_the_top_at_300_°C_per_s": "7.9e+12", "log10_rate_constant_per_s": {"rev-vdW-DF2": [-3.9, -0.9, 1.2], "r²SCAN+rVV10": [-5.6, -2.3, 0.0], "optB88-vdW": [-4.2, -1.1, 1.0], "RPBE": [-3.9, -0.9, 1.2], "range": [1.7, 1.4, 1.2], "range_without_RPBE": [1.7, 1.4, 1.2]}}, "backward": {"rev-vdW-DF2_zero_point_change_to_the_top_eV": -0.13, "rev-vdW-DF2_prefactor_over_the_top_at_300_°C_per_s": "3.9e+12", "log10_rate_constant_per_s": {"rev-vdW-DF2": [3.2, 4.8, 6.0], "r²SCAN+rVV10": [1.5, 3.4, 4.8], "optB88-vdW": [3.3, 5.0, 6.1], "RPBE": [3.9, 5.4, 6.5], "range": [2.4, 2.0, 1.7], "range_without_RPBE": [1.8, 1.6, 1.3]}}}, "in_rev-vdW-DF2": {"apart": {"CH2CC*": "C to 3 Ru (×2); C to 1 Ru", "O*": "O to 3 Ru", "CHCC*": "C to 3 Ru; C to 2 Ru (×2)", "OH*": "O to 3 Ru"}, "along_the_path": {"before": {"eV_against_the_top_on_the_structures_mesh": -1.77, "parting_C3–H4_Å": 1.1, "forming_H4–O6_Å": 3.08, "bonded": "C to 3 Ru (×2); C to 1 Ru; O to 3 Ru"}, "top": {"eV_against_the_top_on_the_structures_mesh": 0.0, "parting_C3–H4_Å": 1.45, "forming_H4–O6_Å": 1.2, "bonded": "C to 3 Ru (×2); C to 1 Ru; O to 2 Ru"}, "after": {"eV_against_the_top_on_the_structures_mesh": -0.85, "parting_C3–H4_Å": 3.11, "forming_H4–O6_Å": 0.98, "bonded": "C to 3 Ru; C to 2 Ru (×2); O to 2 Ru"}}, "at_the_top": {"bonds_to_the_slab_Å": {"C1–Ru(s)": [2.02, 2.1, 2.1], "C2–Ru(s)": [2.16, 2.41, 2.43], "C3–Ru(s)": [2.16], "O6–Ru(s)": [2.02, 2.1]}, "own_bonds_Å": {"C1–C2": 1.38, "C2–C3": 1.38, "C3–H5": 1.1, "H4–O6": 1.2}, "bader_charge_e": -1.41, "bader_charges_e": {"C1": -0.43, "C2": -0.35, "C3": -0.22, "H4": 0.43, "H5": 0.08, "O6": -0.92}, "work_function_eV": {"clean": 5.3, "with_it": 5.24}, "d_band_centre_of_the_bonded_atoms_when_clean_eV": -1.46, "largest_move_of_a_slab_atom_Å": 0.14, "wavenumbers_cm-1": "1479i 148 216 252 313 339 358 390 484 504 525 679 940 984 1100 1299 1510 3022", "structure_Å": "C1 0.00 0.00 1.32; C2 1.23 0.50 1.69; C3 2.28 1.26 2.13; H4 3.62 0.71 2.05; H5 2.17 2.01 2.93; O6 4.66 0.26 1.65; Ru(s) -1.40 -0.82 0.12; Ru(s) 1.40 -0.88 0.03; Ru(s) -0.08 1.66 0.04; Ru(s) 2.63 1.58 0.03; Ru(s) 5.34 1.49 0.07; Ru(s) 4.07 -0.80 0.03"}}, "run_times": ["a search for a fragment's poses with the learned potential PET-MAD (69 atoms): 157 s on 16 vCPUs (AMD EPYC).", "a search for a step's saddles with the learned potential PET-MAD (70 atoms): 544 s on 16 vCPUs (AMD EPYC).", "rev-vdW-DF2 search for a saddle and its ends in our DFT code, with the learned potential PET-MAD choosing the steps, 2 runs (70 atoms): 373 to 438 s each on 16 vCPUs (AMD EPYC).", "rev-vdW-DF2 relaxation of a slab in our DFT code (64 atoms): 29 s on 16 vCPUs (AMD EPYC).", "rev-vdW-DF2 single point on a slab in our DFT code, with a search for lower electronic states, 3 runs (64 to 70 atoms): 16 to 310 s each on 16 vCPUs (AMD EPYC).", "r²SCAN+rVV10 single point on a slab in our DFT code, with a search for lower electronic states, 2 runs (64 to 70 atoms): 130 to 165 s each on 16 vCPUs (AMD EPYC).", "optB88-vdW single point on a slab in our DFT code, with a search for lower electronic states, 2 runs (64 to 70 atoms): 32 to 39 s each on 16 vCPUs (AMD EPYC).", "RPBE single point on a slab in our DFT code, with a search for lower electronic states, 2 runs (64 to 70 atoms): 24 to 27 s each on 16 vCPUs (AMD EPYC).", "searches for saddles and their ends with a learned potential, and not DFT (70 atoms): 16 s on one shared H100.", "rev-vdW-DF2 force constants of an adsorbate by finite differences in our DFT code (70 atoms): 521 s on 16 vCPUs (AMD EPYC)."]}